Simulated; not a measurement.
{"formula": "W2Fe", "space_group": "I4/mcm", "property": "orbital make-up of the electronic states", "method": {"name": "r²SCAN, with Löwdin's projections of the states", "program": "our DFT code", "known_error": "In our tests on 61 crystals, our DFT code and VASP agreed within 0.05 eV on a centre and 1 point on a share nine times in ten, but another choice of orbitals often changes a share by 10 to 60% of itself, and typically moves a centre by 0.1 eV, or by 0.3 for an early metal's d and 0.7 for a metal's p."}, "notes": ["Our DFT code projects the states on free atoms' orbitals, made orthogonal by Löwdin's method, and our own script averages over energy, so counts and shares are approximate.", "A shell's centre is the mean energy of the middle 80% of its filled states, over all its element's atoms, and its marks are the means around their 10% and 90% points. Its count includes its share of the bonds, so a formally empty shell has one too.", "Energies are from the Fermi level, and states are counted down to −12 eV, or −17 for W 5d. A shell may have gaps between its marks, so its centre is a mean and needn't be a level. Weight in a distant band can pull a mark far out, and the centre too.", "Densities of states are of both spins, and are converged to about 5%, except beside narrow peaks and in dips. Those at the Fermi level are averaged over about 0.1 eV, so beside a steep edge they take in its tail.", "The rest of the states lies in shells that aren't named, such as most elements' outer s, or in no orbital, as between the atoms. Most metals' empty p shells aren't projected on, so their neighbours' counts and shares take in part of that weight.", "These states are calculated without spin–orbit coupling, which would split W 5d.", "The remaining notes are on the crystal's structure and ground state.", "r²SCAN puts the magnetic metals Cr, Fe and Co too low in energy beside many of their compounds, so one that has been made can seem unstable, most of all where that element is among its competing phases."], "caution": "The crystal's structure or ground state is in some doubt; see the notes after the results.", "values": {"filled_shells": {"W 5d": {"electrons_per_atom": 5.0, "centre_eV": -2.81, "lower_mark_eV": -5.2, "upper_mark_eV": -0.7}, "Fe 3d": {"electrons_per_atom": 6.9, "centre_eV": -2.21, "lower_mark_eV": -4.3, "upper_mark_eV": -0.5}}, "states_at_the_fermi_level_per_eV_per_atom": 0.65, "mean_states_per_eV_per_atom_in_ranges_from_the_fermi_level": {"−1.5 to 0 eV": 1.13, "−0.3 to 0 eV": 0.92, "0 to 0.3 eV": 0.6, "0 to 1.5 eV": 0.73}, "shares_at_the_fermi_level_percent": {"W 5d": 51, "Fe 3d": 37, "the rest": 12}, "states_at_the_fermi_level_per_eV_per_atom_of_its_element": {"W 5d": 0.49, "Fe 3d": 0.72}}, "structure": {"cell": {"a": 5.899, "c": 4.848}, "sites": [["W", "8h", 0.1606, 0.6606, 0], ["Fe", "4a", 0, 0, 0.25]], "relaxed_in": "r²SCAN", "starting_structure": "a calculated one from the Alexandria database"}, "ground_state": {"method": "r²SCAN", "program": "our DFT code", "energy_above_hull_meV_per_atom": 263, "magnetic_order": "none"}, "notes_on_the_results": {"notes": ["Within 1.5 eV of the Fermi level the density of states, per eV and atom and averaged over about 0.1 eV, is highest (1.50) at −0.50 eV. Within 1.5 eV of the Fermi level it is lowest (0.58) at +0.15 eV.", "The remaining notes are on the crystal's structure and ground state.", "Another structure of this formula, one built by analogy with a form of W₂Os, in space group P4_2/mnm, lies 123 meV per atom below the crystal."]}, "run_times": {"this_property": ["Our DFT code, r²SCAN single point with density of states (6 atoms, 10×10×10 k-mesh, 18×18×18 k-mesh for the density of states): 17 s on 16 vCPUs (Intel Xeon)."]}}